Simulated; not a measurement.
{"formula": "Ag8Ge", "space_group": "I4/mmm", "property": "electric field gradients and quadrupole couplings", "method": {"name": "r²SCAN", "program": "dft", "known_error": "In our tests on 74 crystals, 83 quadrupole couplings of various elements lay typically 10% from the measured ones, and within 25% four times in five, though small ones can be far off."}, "caution": "Some of these results are doubtful; see the notes after them.", "values": {"sites": null}, "structure": {"cell": {"a": 8.732, "c": 4.085}, "sites": [["Ag", "8h", 0.3338, 0.3338, 0], ["Ag", "8i", 0.3334, 0, 0], ["Ge", "2a", 0, 0, 0]], "relaxed_in": "r²SCAN", "starting_structure": "a calculated one from the Alexandria database"}, "ground_state": {"method": "r²SCAN", "program": "dft", "energy_above_hull_meV_per_atom": 63, "magnetic_order": "none"}, "notes_on_the_results": {"notes": ["The gradients are for atoms at rest. Vzz is the tensor's principal value of largest size, in 10²¹ V/m², and η its asymmetry. C_Q is the size of eQVzz/h, for ⁷³Ge, which has spin 9/2 and Q = −196 mb (Stone, IAEA, INDC(NDS)-0833, 2021). A site's number counts its element's sites in the structure's order. None is given as a value, since a gradient at Ge didn't settle.", "The gradient at Ge didn't settle, since its Vzz of about −0.11 changes by 0.17 on a coarser mesh of k-points.", "Vzz at other sites: Ag1 −0.93, Ag2 −0.62.", "At another element's site that isn't called unsure, a coarser mesh of k-points may change the gradient by up to a quarter, or by 0.04 × 10²¹ V/m² where it is small."]}, "run_times": {"this_property": ["r²SCAN single point with electric field gradients (9 atoms, 2,560 k-points): 17 s on 16 vCPUs (Intel Xeon).", "r²SCAN single point with electric field gradients (9 atoms, 1,296 k-points): 32 s on 4 vCPUs (Intel Xeon).", "Together these used 6.7 vCPU-minutes."]}}